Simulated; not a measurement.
{"material": "amorphous B₆₁Si₂₈Zr₁₁ oxide", "nominal_atomic_percent": {"B": 22.63, "O": 62.89, "Si": 10.39, "Zr": 4.08}, "how_its_cells_were_made": "The learned potential PET-MAD-S 1.6 cooled 6 melts of about 98 atoms (starting temperature 3700 to 4400 K) at 100 to 120 K/ps, with its pressure corrected to DFT's, to 45% of their starting temperature, and then to 300 K in a few ps. VASP, in r²SCAN+rVV10 without spin, then relaxed each glass's atoms and volume at 0 K. Springs kept the hot anions from pairing. So fast a quench leaves more disorder than a real glass has, and the composition may really crystallise or unmix.", "cell": "Number 2 of 6. One cell's values scatter about the glass's.", "atoms_in_the_cell": {"B": 22, "O": 61, "Si": 10, "Zr": 4}, "structure": {"method": "A learned potential's quench, last relaxed in r²SCAN+rVV10 by our DFT code.", "cubic_cell_side_angstrom": 10.942, "positions_angstrom": {"B": [[10.55, 9.47, 6.58], [5.56, 9.9, 0.2], [3.02, 3.56, 1.32], [0.7, 2.48, 9.01], [0.09, 0.55, 7.64], [8.38, 0.12, 9.08], [9.69, 6.64, 4.34], [10.1, 2.82, 1.83], [6.11, 3.24, 3.16], [0.57, 0.16, 9.9], [4.62, 3.73, 10.28], [1.44, 1.79, 1.7], [8.99, 0.78, 2.8], [7.61, 9.85, 1.66], [3.98, 8.27, 10.23], [4.35, 10.11, 4.66], [8.65, 6.19, 9.14], [8.57, 1.59, 0.21], [0.15, 6.38, 0.9], [3.18, 2.17, 9.07], [6.81, 4.57, 9.38], [1.46, 10.31, 1.11]], "O": [[5.82, 4.43, 10.34], [9.42, 3.96, 1.8], [4.74, 9.04, 5.4], [1.0, 6.8, 1.84], [6.98, 0.89, 5.46], [8.06, 9.72, 9.0], [3.68, 7.36, 2.37], [10.48, 10.9, 6.48], [0.57, 1.49, 10.11], [8.7, 0.49, 10.4], [7.5, 6.22, 1.81], [0.28, 10.59, 8.65], [1.82, 8.39, 3.96], [7.88, 2.68, 10.93], [5.06, 8.62, 0.08], [8.76, 5.73, 4.76], [3.36, 9.23, 9.44], [9.39, 1.24, 3.98], [7.94, 7.18, 8.56], [4.39, 0.44, 5.18], [4.76, 7.69, 7.69], [3.14, 0.83, 8.8], [9.39, 7.47, 3.29], [10.88, 6.74, 4.99], [9.79, 6.74, 0.76], [2.72, 4.46, 2.25], [9.5, 8.73, 6.98], [0.48, 2.72, 2.0], [5.18, 10.89, 10.28], [7.91, 5.24, 9.91], [0.77, 8.93, 6.2], [2.39, 6.9, 6.08], [9.97, 6.09, 8.99], [4.42, 2.71, 9.44], [3.89, 9.91, 3.4], [0.28, 1.86, 7.7], [5.05, 10.31, 7.7], [6.75, 4.15, 8.12], [2.25, 9.28, 1.5], [9.33, 1.56, 1.57], [8.57, 3.33, 5.84], [8.17, 8.69, 1.26], [3.48, 6.99, 10.21], [10.81, 3.62, 9.27], [0.85, 10.16, 10.84], [0.77, 5.55, 10.9], [2.67, 2.24, 1.26], [1.24, 0.46, 1.9], [6.97, 8.79, 6.74], [5.8, 3.47, 1.87], [8.45, 0.92, 8.0], [5.41, 2.46, 3.98], [1.51, 5.66, 8.46], [4.31, 4.85, 7.42], [5.27, 2.56, 6.57], [6.42, 10.28, 1.19], [7.34, 3.85, 3.51], [6.4, 4.84, 5.7], [2.1, 2.93, 8.97], [3.66, 4.2, 0.21], [8.25, 10.62, 2.6]], "Si": [[7.82, 4.47, 4.99], [1.24, 7.67, 5.28], [5.52, 1.56, 5.33], [5.63, 4.1, 6.93], [5.36, 8.93, 6.89], [2.94, 8.71, 2.86], [8.13, 8.62, 7.83], [0.3, 5.15, 9.34], [4.19, 10.58, 9.03], [8.69, 7.29, 1.83]], "Zr": [[8.78, 1.39, 6.0], [7.51, 4.34, 1.2], [2.77, 6.15, 1.14], [3.2, 6.42, 7.8]]}}, "density": {"method": "The volume that VASP's r²SCAN+rVV10 gave after the learned potential's quench.", "known_error": "It was 4% from the measured density (root mean square) in 45 oxide glasses and dense films.", "g_per_cm3": 2.36}, "thermal_conductivity": {"method": "Calculated by the harmonic theory of Allen and Feldman, in r²SCAN+rVV10 without spin, by our plane-wave PAW DFT code. That relaxed the cell's atoms again at its volume, to 0.003 eV/Å, and found its force constants by perturbation theory, at 500 eV and Γ. They were interpolated to 4×4×4 wavevectors, with the long-ranged forces of the Born charges. A mode's diffusivity sums its couplings to the others by the heat flux, and we gave that sum's delta function a Gaussian's standard deviation of 1.8 meV, which is four spacings of the lower half of the modes. The modes have Bose–Einstein statistics, and the structure is frozen at every temperature. Anharmonicity, the long free paths of sound waves, any electrons' heat and a film's interfaces are left out.", "known_error": "It usually reads low, and it failed its check on films. For about 55 bulk oxide glasses at room temperature, it gave a median 0.8 of the measured value, and 0.65 to 1.1 for eight in ten. About a quarter of those were measured as diffusivities, which we multiplied by our own heat capacities. For 19 oxide and nitride films the median was 0.8 too, but that range was 0.5 to 1.6, and it predicted the changes between one laboratory's films no better than assuming none. In–Zn and In–Ga–Zn oxides read 0.45 to 0.75, and no oxide of Hf or Zr could be checked. Other temperatures are nearly unchecked, and the cold values can be much lower still, as Si₃N₄'s was at 100 K.", "at_300_k_w_per_m_k": 0.603, "along_x_y_and_z_at_300_k_w_per_m_k": [0.632, 0.63, 0.547], "by_temperature_w_per_m_k": {"100 K": 0.327, "150 K": 0.428, "200 K": 0.501, "250 K": 0.557, "300 K": 0.603, "400 K": 0.672, "500 K": 0.721, "600 K": 0.757}}, "dielectric_response": {"method": "Perturbation theory in r²SCAN+rVV10 by our DFT code, on a shifted 2×2×2 mesh, with the ions' part from the harmonic modes at Γ. One soft mode can dominate that part in a cell.", "known_error": "These weren't themselves checked against measurements. In 356 oxide cells both constants were a median 2% above those of a method in VASP, whose static constant erred by about 25% against measured oxides. That one was 1.6 to 1.8 times too high for five of nine films with much La or Zr, and only 0.4 to 0.6 of the four highest measured constants, those of Nb₂O₅, SrTa₂O₆, LaLuO₃ and a bismuth borate.", "electronic_dielectric_constant": 2.37, "static_dielectric_constant": 4.68, "mean_born_charges_e": {"B": 2.27, "O": -1.66, "Si": 3.43, "Zr": 4.29}}, "run_times": ["r²SCAN+rVV10 relaxation, perturbation theory with a field and Allen–Feldman sums in our DFT code (97 atoms): 353 s on 16 vCPUs (AMD EPYC)."]}